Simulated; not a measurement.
{"conductor": "Ru2Al3 (Os2Al3 type)", "space_group": "I4/mmm (139)", "shape": "a free-standing (110) film", "atoms_in_the_bare_cut's_repeat": "Al9Ru6", "nominal_thickness_nm_at_r²SCAN's_lattice": 0.65, "series": ["The (110) films of Ru2Al3 (Os2Al3 type)", "Conductors' bare films of about 0.7 nm in thickness"], "about": "The ballistic conductance counts the channels that are open along the current, with the atoms at rest. It's the most that this perfect periodic structure could pass, with ideal contacts, and isn't a resistivity: a real line conducts far less once it's longer than a mean free path, and roughness can scatter its surface's states most.", "method": "Plane-wave PAW DFT in VASP, in r²SCAN, PBEsol, RPBE and PBEsol+SOC, at 450 eV, with the datasets Al and Ru_pv, about 15 Å of vacuum and no dipole correction. The structure is r²SCAN's, and in PBEsol and RPBE it's scaled evenly to that method's own bulk volume, without being relaxed again. PBEsol+SOC adds spin–orbit coupling to PBEsol's converged potential, without further self-consistency. The self-consistent run, which gives the work function, has a Gaussian smearing of 0.06 eV, and k-points that span 60 Å or more. In its fixed potential we took the bands and their slopes at 88 k-points in r²SCAN. Our own script then continued each level linearly across its cell of that mesh, found the chemical potential at 300 K, and averaged the number of open channels over the electrons' energies. The bulk's values are calculated likewise, along the same direction. The nominal thickness is that of a layer that holds the conductor's atoms at the bulk's mean volume for an atom. The excess energy is at 0 K, over as much of the bulk crystal as its atoms make. 1 fΩ m² is 10⁻¹⁵ Ω m², and one quantum is 77.5 µS.", "structure_found_by": "It's a flat cut through the crystal. It keeps r²SCAN's bulk lattice along its plane, in the shortest repeat. PBEsol relaxed all its atoms, both as cut and from a shaken start with no symmetry. The shaken one ended no lower, to within 6 meV, so r²SCAN then relaxed the other. Longer repeats and other packings weren't searched, so it needn't be the lowest form, and a real film might reconstruct or break up. r²SCAN's relaxation has 0.1 eV of smearing, and k-points that span 40 Å or more. With those it also tried a start with parallel moments and one with mixed signs. No moment of 0.1 μB stayed that lowers the cell by 3 meV, so the final runs start with no spin.", "tests": "Our sums gave free electrons' exact conductance within 1% in one, two and three dimensions, but they can miscount at a node or a small gap, usually upwards, unless the mesh there is very fine. Several metals' bulk conductances are within about 1% of those that a second code, our DFT code, gave by another method, and CoSi's and CuAl2's within 3%. A finer mesh moved most tested bulks' by at most about 1%. In seven films, of Cu, Ru, Mo, NiAl, MoP, CoSi and NbAs, a cutoff of 600 eV, 5 Å more vacuum, denser k-points or a finer mesh for the bands moved r²SCAN's conductance by at most 1.1%, its excess energy by 0.4% and its work function by 0.03 eV (0.7%). ", "lab_check": "The conductance hasn't been checked against measurements. The work functions missed our check, on 24 clean faces of ten elements, in films of 1.5 nm or more, against Derry, Kern and Worth's recommended values (as arXiv:1902.07811 quotes them). On average r²SCAN's were 0.28 eV (5.9%) off, PBEsol's 0.20 eV (4.2%) and RPBE's 0.41 eV (8.7%), mostly too low, where our mark was 5%. Their changes between faces were 38 to 43% off, against a mark of 35%, though about 89% had the right sign.", "results": {"r²SCAN": {"ballistic_conductance_along": {"[1-10]": {"in_quanta_of_2e2_over_h_per_nm_of_width": 5.55, "per_area_of_the_cross_section_per_fOhm_m2": 0.659, "the_bulk's_per_fOhm_m2": 0.514, "over_the_bulk's": 1.28, "quanta_with_the_chemical_potential_shifted_by_eV": {"-0.2": 5.5, "-0.1": 5.94, "+0.1": 4.97, "+0.2": 4.94}}, "[1-1-1]": {"in_quanta_of_2e2_over_h_per_nm_of_width": 4.7, "per_area_of_the_cross_section_per_fOhm_m2": 0.558, "the_bulk's_per_fOhm_m2": 0.327, "over_the_bulk's": 1.71, "quanta_with_the_chemical_potential_shifted_by_eV": {"-0.2": 3.62, "-0.1": 4.3, "+0.1": 4.3, "+0.2": 4.1}}}, "density_of_states_at_the_chemical_potential_per_eV_and_atom_of_the_conductor": 0.536, "the_bulk's_density_of_states": 0.234, "work_function_eV": 4.57, "excess_energy_eV_per_atom": 0.572, "excess_energy_per_nominal_surface_J_m2": 2.21}, "PBEsol": {"lengths_scaled_by": 0.9988, "ballistic_conductance_along": {"[1-10]": {"in_quanta_of_2e2_over_h_per_nm_of_width": 5.68, "per_area_of_the_cross_section_per_fOhm_m2": 0.676, "the_bulk's_per_fOhm_m2": 0.518, "over_the_bulk's": 1.3, "quanta_with_the_chemical_potential_shifted_by_eV": {"-0.2": 5.28, "-0.1": 5.97, "+0.1": 5.11, "+0.2": 5.29}}, "[1-1-1]": {"in_quanta_of_2e2_over_h_per_nm_of_width": 4.75, "per_area_of_the_cross_section_per_fOhm_m2": 0.564, "the_bulk's_per_fOhm_m2": 0.331, "over_the_bulk's": 1.7, "quanta_with_the_chemical_potential_shifted_by_eV": {"-0.2": 3.89, "-0.1": 4.46, "+0.1": 4.47, "+0.2": 4.53}}}, "density_of_states_at_the_chemical_potential_per_eV_and_atom_of_the_conductor": 0.577, "the_bulk's_density_of_states": 0.255, "work_function_eV": 4.63, "excess_energy_eV_per_atom": 0.584, "excess_energy_per_nominal_surface_J_m2": 2.26}, "RPBE": {"lengths_scaled_by": 1.0128, "ballistic_conductance_along": {"[1-10]": {"in_quanta_of_2e2_over_h_per_nm_of_width": 5.6, "per_area_of_the_cross_section_per_fOhm_m2": 0.656, "the_bulk's_per_fOhm_m2": 0.501, "over_the_bulk's": 1.31, "quanta_with_the_chemical_potential_shifted_by_eV": {"-0.2": 5.23, "-0.1": 5.82, "+0.1": 4.92, "+0.2": 5.21}}, "[1-1-1]": {"in_quanta_of_2e2_over_h_per_nm_of_width": 4.6, "per_area_of_the_cross_section_per_fOhm_m2": 0.539, "the_bulk's_per_fOhm_m2": 0.322, "over_the_bulk's": 1.68, "quanta_with_the_chemical_potential_shifted_by_eV": {"-0.2": 3.89, "-0.1": 4.33, "+0.1": 4.31, "+0.2": 4.31}}}, "density_of_states_at_the_chemical_potential_per_eV_and_atom_of_the_conductor": 0.582, "the_bulk's_density_of_states": 0.265, "work_function_eV": 4.4, "excess_energy_eV_per_atom": 0.489, "excess_energy_per_nominal_surface_J_m2": 1.85}, "PBEsol+SOC": {"lengths_scaled_by": 0.9988, "ballistic_conductance_along": {"[1-10]": {"in_quanta_of_2e2_over_h_per_nm_of_width": 5.1, "per_area_of_the_cross_section_per_fOhm_m2": 0.606, "the_bulk's_per_fOhm_m2": 0.51, "over_the_bulk's": 1.19, "quanta_with_the_chemical_potential_shifted_by_eV": {"-0.2": 5.11, "-0.1": 5.66, "+0.1": 4.45, "+0.2": 4.56}}, "[1-1-1]": {"in_quanta_of_2e2_over_h_per_nm_of_width": 4.5, "per_area_of_the_cross_section_per_fOhm_m2": 0.535, "the_bulk's_per_fOhm_m2": 0.318, "over_the_bulk's": 1.68, "quanta_with_the_chemical_potential_shifted_by_eV": {"-0.2": 3.66, "-0.1": 4.13, "+0.1": 4.21, "+0.2": 4.16}}}, "density_of_states_at_the_chemical_potential_per_eV_and_atom_of_the_conductor": 0.578, "the_bulk's_density_of_states": 0.257}}, "agreement_on_the_conductance_per_area": {"[1-10]": {"range_across_methods_as_percent_of_their_mean": 11, "it_is": "above the bulk's in every method"}, "[1-1-1]": {"range_across_methods_as_percent_of_their_mean": 5, "it_is": "above the bulk's in every method"}}, "inside_the_film": {"about": "In r²SCAN. The shares of the conductance along [1-10] weigh each state by its projections on the atoms' spheres, which favour d orbitals.", "layers": 3, "spacings_of_the_top_layers_in_the_bulk_and_here_A": [[2.175, 2.159], [2.175, 2.159]], "percent_of_the_conductance_by_layer_from_the_top": [["Al3Ru2", 38.8], ["Al3Ru2", 22.4], ["Al3Ru2", 38.8]]}, "structure_in_r²SCAN": {"repeat_A": [[4.3502, 0.0, 0.0], [2.1751, 7.1392, 0.0]], "currents'_directions": {"[1-10]": [1.0, 0.0, 0.0], "[1-1-1]": [0.291, 0.957, 0.0]}, "atoms_A": [["Ru", 4.35, 5.646, 7.581], ["Ru", 2.175, 1.493, 7.581], ["Al", 4.35, 2.828, 7.443], ["Al", 2.175, 4.311, 7.443], ["Al", 0.0, 0.0, 7.656], ["Ru", 2.175, 5.569, 9.7], ["Ru", 4.35, 1.57, 9.7], ["Al", 2.175, 2.794, 9.7], ["Al", 4.35, 4.345, 9.7], ["Al", 2.175, 0.0, 9.7], ["Ru", 4.35, 5.646, 11.819], ["Ru", 2.175, 1.493, 11.819], ["Al", 4.35, 2.828, 11.957], ["Al", 2.175, 4.311, 11.957], ["Al", 0.0, 0.0, 11.744]]}, "run_times": ["r²SCAN relaxation of a bulk crystal, in VASP, 2 runs (5 atoms): 352 to 888 s each on 16 vCPUs (Intel Xeon).", "r²SCAN bands of a bulk crystal, in VASP (5 atoms): 6,323 s on 32 vCPUs (AMD EPYC).", "PBEsol relaxation of a bulk crystal, in VASP, 2 runs (5 atoms): 86 to 304 s each on 16 vCPUs (AMD EPYC, Intel Xeon).", "PBEsol bands of a bulk crystal, in VASP (5 atoms): 2,374 s on 32 vCPUs (AMD EPYC).", "RPBE relaxation of a bulk crystal, in VASP, 2 runs (5 atoms): 254 to 398 s each on 16 vCPUs (AMD EPYC).", "RPBE bands of a bulk crystal, in VASP (5 atoms): 2,535 s on 32 vCPUs (AMD EPYC).", "PBEsol bands with spin–orbit coupling of a bulk crystal, in VASP (5 atoms): 25,404 s on 32 vCPUs (AMD EPYC).", "PBEsol relaxation of a film, in VASP, 2 runs (15 atoms): 362 to 581 s each on 16 vCPUs (AMD EPYC).", "r²SCAN relaxation of a film, in VASP (15 atoms): 750 s on 16 vCPUs (Intel Xeon).", "r²SCAN single point of a film, in VASP, 2 runs (15 atoms): 640 to 778 s each on 16 vCPUs (AMD EPYC, Intel Xeon).", "r²SCAN bands of a film, in VASP (15 atoms): 1,929 s on 16 vCPUs (AMD EPYC).", "r²SCAN single point of a bulk crystal, in VASP (5 atoms): 2,032 s on 16 vCPUs (AMD EPYC).", "PBEsol bands of a film, in VASP (15 atoms): 1,027 s on 16 vCPUs (AMD EPYC).", "PBEsol single point of a bulk crystal, in VASP (5 atoms): 258 s on 16 vCPUs (Intel Xeon).", "RPBE bands of a film, in VASP (15 atoms): 718 s on 16 vCPUs (Intel Xeon).", "RPBE single point of a bulk crystal, in VASP (5 atoms): 938 s on 16 vCPUs (AMD EPYC).", "PBEsol bands with spin–orbit coupling of a film, in VASP (15 atoms): 3,422 s on 16 vCPUs (AMD EPYC)."]}